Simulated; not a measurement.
{"formula": "KBiCd2F8", "space_group": "Pmmm", "property": "band gap", "method": {"name": "HSE06, without phonons or spin–orbit coupling, but for the values that name the coupling", "program": "dft", "known_error": "In our tests on 56 compounds of Tl, Pb or Bi, HSE06 without spin–orbit coupling missed the measured gap by 0.5 eV on average, and was usually too wide."}, "notes": ["The change that spin–orbit coupling makes to the gap is from HSE06 made self-consistent with it.", "In our tests on 16 gaps under 4 eV, HSE06 with the coupling was 0.2 eV narrower than measured on average, and it can be 1 eV narrower in an ionic crystal.", "Coordinates of k are in the reciprocal axes of the conventional cell."], "values": {"band_gap_eV": 5.56, "gap_type": "indirect", "valence_top_at": "zone-boundary point k = (0.5, 0.5, 0)", "conduction_bottom_at": "zone-boundary point k = (0, 0.5, 0)", "least_direct_gap_eV": 5.86, "least_direct_gap_at": "zone-boundary point k = (0, 0.5, 0)", "band_gap_with_spin_orbit_eV": 5.21, "least_direct_gap_with_spin_orbit_eV": 5.51}, "structure": {"cell": {"a": 3.977, "b": 5.659, "c": 7.794}, "sites": [["K", "1a", 0, 0, 0], ["Bi", "1c", 0, 0, 0.5], ["Cd", "2t", 0.5, 0.5, 0.2357], ["F", "2o", 0.5, 0.2756, 0], ["F", "2p", 0.5, 0.2433, 0.5], ["F", "4u", 0, 0.2681, 0.2749]], "relaxed_in": "r²SCAN", "starting_structure": "a calculated one from the Alexandria database"}, "ground_state": {"method": "r²SCAN", "program": "dft", "energy_above_hull_meV_per_atom": 60, "band_gap_eV": 4.53, "band_gap_with_spin_orbit_eV": 4.24, "magnetic_order": "none"}, "run_times": {"this_property": ["HSE06 single point (12 atoms, 32 k-points): 17 s on 16 vCPUs (Intel Xeon).", "HSE06 single point with band energies (12 atoms, 45 k-points, bands at 2 k-points): 20 s on 16 vCPUs (Intel Xeon).", "HSE06+SOC single point with band energies (12 atoms, 45 k-points, bands at 2 k-points): 3.0 min on 16 vCPUs (Intel Xeon).", "Together these used 57 vCPU-minutes."]}}